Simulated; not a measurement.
{"formula": "Mg2Pt2In", "space_group": "C2/c", "property": "electric field gradients and quadrupole couplings", "method": {"name": "r²SCAN", "program": "dft", "known_error": "These runs use's own PAW data, which differ from the ground state's."}, "notes": ["The gradients are for atoms at rest. Vzz is the tensor's principal value of largest size. A coupling is the size of eQVzz/h, for the isotope's tabulated quadrupole moment Q (Stone, IAEA, INDC(NDS)-0833, 2021).", "Spin–orbit coupling is left out, which can move the gradients at and beside Pt and In. In our tests it moved some heavy elements' by next to nothing, and Bi's in Bi₂Se₃ by over half.", "We haven't compared a gradient at Pt with measurement, so the known error doesn't cover it."], "caution": "Some of these results are doubtful; see the notes after them.", "structure": {"cell": {"a": 9.983, "b": 5.012, "c": 7.807, "beta": 108.44}, "sites": [["Mg", "8f", 0.1609, 0.1707, 0.1587], ["Pt", "8f", 0.1295, 0.3439, 0.5035], ["In", "4e", 0, 0.7115, 0.25]], "relaxed_in": "r²SCAN", "starting_structure": "a guess, made by putting other elements into a known structure and scaling its cell"}, "values": {"sites": {"Mg": {"Vzz_1e21_V_per_m2": 1.41, "asymmetry": 0.65, "isotope": "25Mg", "quadrupole_coupling_size_MHz": 6.76, "highest_NQR_line_MHz": 1.9}, "Pt": {"Vzz_1e21_V_per_m2": -29.1, "asymmetry": 0.52, "Vzz_axis": "towards a neighbouring Pt"}, "In": {"Vzz_1e21_V_per_m2": -16.6, "asymmetry": 0.06, "isotope": "115In", "quadrupole_coupling_size_MHz": 309, "highest_NQR_line_MHz": 51.5}}}, "ground_state": {"method": "r²SCAN", "program": "dft", "energy_above_hull_meV_per_atom": 86, "magnetic_order": "none"}, "notes_on_the_results": {"notes": ["By Löwdin's projections in the DFT code, Pt's d orbitals hold 9.29 electrons, and dxy + dx²−y² − (dxz + dyz)/2 − dz² is +0.12, with z along the axis of Vzz. These counts move charge from anions to cations, so they compare only between sites with like neighbours, and to about 0.03 electron. A positive imbalance makes Vzz more positive, but uneven p orbitals, which aren't counted, often outweigh it.", "The gradient at Pt is what is left of large parts that cancel.", "At Mg and In, a coarser mesh of k-points may change the gradient by up to a quarter, or by 0.04 × 10²¹ V/m² where it is small."]}, "run_times": {"this_property": ["r²SCAN single point with electric field gradients (10 atoms, 2,400 k-points): 78 s on 16 vCPUs (Intel Xeon).", "r²SCAN single point with electric field gradients on a coarser k-mesh as a check (10 atoms, 1,176 k-points): 1.7 min on 4 vCPUs (Intel Xeon).", "r²SCAN single point (10 atoms, 480 k-points): 24 s on 16 vCPUs (Intel Xeon).", "Together these used 34 vCPU-minutes."]}}